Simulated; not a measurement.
{"formula": "C11H15Cl2NO6", "space_group": "P-1", "property": "relaxed structure and formation energy", "method": {"name": "r²SCAN+rVV10", "program": "dft", "known_error": "On molecular and organic crystals with hydrogen in our tests, none with a Hubbard U, it put 14 formation energies 0.1 eV per atom below their measured enthalpies, and made volumes 5% too small, on average. Its competing phases and elements may have used any of our builds. Put on one zero, their energies agreed within 0.13 meV per atom in nine of ten, but about one magnetic run in fifty ended in another state."}, "notes": ["The hull is built from a list of measured and predicted phases of these elements, in the same method. Most of those were relaxed by a learned potential and then loosely by DFT, which in a few left the potential's cell as it was.", "The formation energy leaves out zero-point energy, which matters with so much hydrogen, and in our tests those of compounds rich in N–H bonds lay 0.06 to 0.19 eV per atom below their measured enthalpies.", "The cohesive energy is relative to free atoms, and not to free molecules.", "An organic compound can lie far above the hull and still keep, since its bonds change only over high barriers.", "The groups are judged by their atoms' distances, and leave out bonds to metals.", "A label such as C1 counts that element's sites, in the structure's order.", "The formation energy is relative to graphite, H₂ molecules, O₂ molecules, N₂ molecules and Cl₂ molecules.", "Our list of phases has no other structure of this formula, so none was compared."], "caution": "Some of these results are doubtful; see the notes after them.", "structure": {"cell": {"a": 8.997, "b": 9.291, "c": 9.863, "alpha": 109.26, "beta": 106.96, "gamma": 110.44}, "sites": [["C", "2i", 0.0129, 0.1466, 0.2339], ["C", "2i", 0.205, 0.7593, 0.2309], ["C", "2i", 0.2617, 0.672, 0.302], ["C", "2i", 0.296, 0.5809, 0.7245], ["C", "2i", 0.2991, 0.6893, 0.8794], ["C", "2i", 0.3291, 0.9116, 0.2381], ["C", "2i", 0.3907, 0.3297, 0.1094], ["C", "2i", 0.4055, 0.2284, 0.9636], ["C", "2i", 0.4204, 0.1267, 0.609], ["C", "2i", 0.4567, 0.7275, 0.3859], ["C", "2i", 0.4694, 0.0263, 0.6741], ["H", "2i", 0.0149, 0.0232, 0.1947], ["H", "2i", 0.0532, 0.8447, 0.8727], ["H", "2i", 0.0596, 0.848, 0.6943], ["H", "2i", 0.1666, 0.6329, 0.8712], ["H", "2i", 0.2013, 0.4653, 0.3326], ["H", "2i", 0.2126, 0.5855, 0.6225], ["H", "2i", 0.2685, 0.2783, 0.4063], ["H", "2i", 0.2501, 0.4452, 0.6995], ["H", "2i", 0.2576, 0.2643, 0.098], ["H", "2i", 0.3425, 0.8242, 0.9002], ["H", "2i", 0.3202, 0.2256, 0.8572], ["H", "2i", 0.3624, 0.0925, 0.9397], ["H", "2i", 0.4255, 0.4623, 0.1289], ["H", "2i", 0.4864, 0.5787, 0.6447], ["H", "2i", 0.4768, 0.2206, 0.2477], ["O", "2i", 0.1479, 0.5347, 0.2975], ["O", "2i", 0.1915, 0.2911, 0.3233], ["O", "2i", 0.2866, 0.9964, 0.1774], ["O", "2i", 0.3653, 0.8929, 0.668], ["O", "2i", 0.4164, 0.6911, 0.0139], ["O", "2i", 0.4948, 0.6365, 0.4456], ["N", "2i", 0.4817, 0.6557, 0.7439], ["Cl", "2i", 0.0204, 0.3153, 0.8723], ["Cl", "2i", 0.1974, 0.0695, 0.524]], "relaxed_in": "r²SCAN+rVV10", "before_relaxation": {"source": "a measured one from the Crystallography Open Database", "space_group": "P-1", "cell": {"a": 9.118, "b": 9.399, "c": 9.969, "alpha": 107.81, "beta": 107.55, "gamma": 110.24}, "sites": [["C", "2i", 0.0185, 0.1571, 0.2418], ["C", "2i", 0.2077, 0.7654, 0.23], ["C", "2i", 0.2652, 0.6791, 0.2995], ["C", "2i", 0.2935, 0.571, 0.7214], ["C", "2i", 0.2933, 0.6747, 0.8715], ["C", "2i", 0.3298, 0.9162, 0.2361], ["C", "2i", 0.3945, 0.3308, 0.1152], ["C", "2i", 0.4124, 0.234, 0.9739], ["C", "2i", 0.4227, 0.1243, 0.6139], ["C", "2i", 0.4575, 0.7327, 0.3819], ["C", "2i", 0.4724, 0.0242, 0.6783], ["H", "2i", 0.0246, 0.0507, 0.2067], ["H", "2i", 0.0434, 0.8324, 0.8508], ["H", "2i", 0.0448, 0.8441, 0.6943], ["H", "2i", 0.1737, 0.6226, 0.8624], ["H", "2i", 0.199, 0.488, 0.325], ["H", "2i", 0.2113, 0.57, 0.6294], ["H", "2i", 0.25, 0.282, 0.391], ["H", "2i", 0.2549, 0.4518, 0.7038], ["H", "2i", 0.2742, 0.2678, 0.1012], ["H", "2i", 0.3255, 0.7919, 0.885], ["H", "2i", 0.3285, 0.2242, 0.8769], ["H", "2i", 0.383, 0.1173, 0.9609], ["H", "2i", 0.4149, 0.4445, 0.124], ["H", "2i", 0.48, 0.586, 0.6565], ["H", "2i", 0.4968, 0.252, 0.2566], ["O", "2i", 0.154, 0.5424, 0.296], ["O", "2i", 0.192, 0.2984, 0.3346], ["O", "2i", 0.2862, 0.9998, 0.1761], ["O", "2i", 0.3715, 0.8926, 0.6731], ["O", "2i", 0.414, 0.6816, 0.006], ["O", "2i", 0.4947, 0.6409, 0.4408], ["N", "2i", 0.4751, 0.6495, 0.7386], ["Cl", "2i", 0.0127, 0.3038, 0.8697], ["Cl", "2i", 0.2031, 0.0679, 0.5301]]}}, "values": {"formation_energy_eV_per_atom": -0.416, "energy_above_hull_meV_per_atom": 274, "cohesive_energy_eV_per_atom": 4.54, "band_gap_eV": 1.6, "gap_is_direct": true, "least_direct_gap_eV": 1.6, "density_g_per_cm3": 1.68, "volume_Å3_per_atom": 9.25, "magnetic_order": "none", "covalent_groups_of_non_metals_per_formula_unit": {"CH4O": 1, "C6HCl2O4": 1, "C4H10NO": 1}, "dimensions_of_bonding": 0, "is_polar": false, "nearest_neighbours_Å": {"H–O": 0.98, "H–N": 1.03, "C–H": 1.09, "C–O": 1.23, "C–C": 1.37, "C–Cl": 1.73}, "neighbours": {"C1": "3 H at 1.09 Å and 1 O at 1.43 Å", "C2 and C9": "2 C at 1.37 to 1.43 Å (121 to 123° apart) and 1 Cl at 1.73 Å", "C3, C6, C10 and C11": "1 O at 1.23 to 1.30 Å and 2 C at 1.37 to 1.55 Å", "C4 and C7": "2 H at 1.09 Å (110° apart), 1 N at 1.49 Å and 1 C at 1.51 Å (N–C–C 108 to 109°)", "C5 and C8": "2 H at 1.09 to 1.10 Å (108 to 109° apart), 1 O at 1.42 Å and 1 C at 1.51 Å (O–C–C 111°)", "H1, H2, H3, H4, H6, H8, H9, H10, H11, H12 and H13": "1 C at 1.09 to 1.10 Å", "H5": "1 O at 1.02 Å, facing 1 O at 1.56 Å (O–H···O 153°)", "H7": "1 O at 0.98 Å, facing 1 O at 1.88 Å (O–H···O 145°)", "H14 and H15": "1 N at 1.03 to 1.04 Å, facing 1 O at 1.90 to 1.99 Å (N–H···O 141 to 149°)", "O1 and O2": "1 H at 0.98 to 1.02 Å and 1 C at 1.30 to 1.43 Å", "O3, O4 and O6": "1 C at 1.23 to 1.26 Å", "O5": "2 C at 1.42 Å (110° apart)", "N": "2 H at 1.03 and 1.04 Å (107° apart) and 2 C at 1.49 Å (C–N–C 112°)", "Cl1 and Cl2": "1 C at 1.73 Å"}, "lowest_mixture_of_other_formulas": [{"formula": "(H3O)Cl·3H2O", "space_group": "P2_1", "share_of_atoms": 0.4, "formation_energy_eV_per_atom": -1.045, "structure_is_by_analogy": true}, {"formula": "C", "share_of_atoms": 0.3}, {"formula": "NH4Cl", "space_group": "P-43m", "share_of_atoms": 0.171, "formation_energy_eV_per_atom": -0.706, "structure_is_from": "the Materials Project"}, {"formula": "H2O", "space_group": "R-3", "share_of_atoms": 0.086, "formation_energy_eV_per_atom": -1.067, "structure_is_from": "the Materials Project"}, {"formula": "CO2", "space_group": "Pa-3", "share_of_atoms": 0.043, "formation_energy_eV_per_atom": -1.384, "structure_is_from": "the Materials Project"}], "energy_above_that_mixture_meV_per_atom": 274}, "measured": ["Measured at 170 K: a = 9.118 Å, b = 9.399 Å, c = 9.969 Å, α = 107.81°, β = 107.55° and γ = 110.24° (Gotoh et al., Acta Crystallographica E, 2011; COD 2232852). The relaxed volume is 4.7% smaller. In the measured cell, the relaxed fractional coordinates put every atom but H within 0.12 Å of its measured place, and every H within 0.26 Å. A measured place of H is often rough, above all where it was found with X-rays, which hardly see H and put it too near the atom that it is bonded to."], "notes_on_the_results": {"notes": ["DFT reaches this structure both by itself and after a learned potential has taken the relaxation's first steps. No distortion of lower symmetry was looked for, except any that an order of spins or orbitals brings, so the crystal may be unstable against one.", "The strongest bonds, judged by their lengths, form separate C₄H₁₀ON, C₆HO₄Cl₂ and CH₄O groups, and the shortest contact between those is H–O at 1.56 Å. Between atoms other than H it is O–O at 2.51 Å.", "No moments survive from a start with parallel spins.", "The band gap is direct, at the zone-boundary point k = (0.5, 0, 0). Here k is in the reciprocal axes of the conventional cell.", "In our tests on crystals of molecules, so narrow a gap in r²SCAN+rVV10 was typically 25 to 40% narrower than HSE06's, which may itself be too narrow."]}, "run_times": {"relaxation_and_ground_state": ["The learned potential PET-MAD, first guess at the structure, which DFT may not use (70 atoms): 32 s on 4 vCPUs (Intel Xeon).", "r²SCAN+rVV10 single point, 2 runs (70 atoms, 18 k-points, spin-polarised): 18 to 32 s each on 16 vCPUs (Intel Xeon).", "r²SCAN+rVV10 relaxation, 4 runs (70 atoms): from 14 s (18 k-points, 2 steps) to 60 s (18 k-points, 17 steps) on 16 vCPUs (Intel Xeon), summing to 2.8 min.", "r²SCAN+rVV10 single point with band energies, 2 runs (70 atoms, 18 k-points): 34 s (bands at 62 k-points) and 38 s (bands at 81 k-points) on 16 vCPUs (Intel Xeon).", "Together these used 79 vCPU-minutes."]}}